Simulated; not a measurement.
{"formula": "Rb2Ca2USe6", "space_group": "C2/m", "property": "relaxed structure and formation energy", "method": {"name": "r²SCAN+rVV10", "program": "dft", "known_error": "On compounds of Pa to Cm in our tests, with or without rVV10, it missed over 50 measured formation enthalpies by 0.07 to 0.08 eV per atom and 147 volumes by 2.2% on average. Its competing phases and elements may have used any of our builds. Put on one zero, their energies agreed within 0.13 meV per atom in nine of ten, but about one magnetic run in fifty ended in another state."}, "notes": ["A learned potential took the relaxation's first steps, and DFT finished it. No distortion of lower symmetry was looked for, except any that an order of spins or orbitals brings, so the crystal may be unstable against one.", "The values with spin–orbit coupling rest on a further run, with no atom moved. All the others leave it out. With Pa to Cm we haven't tested the coupling's effect on the formation energy against measurement, and it can differ much between functionals and between programs.", "The hull is built from a list of measured and predicted phases of these elements, in the same method. Most of those were relaxed by a learned potential and then loosely by DFT, which in a few left the potential's cell as it was.", "In our tests the cohesive energies of Th to Cm missed by up to 1 eV per atom.", "A label such as Se1 counts that element's sites, in the structure's order.", "The formation energy is relative to bcc Rb, fcc Ca, α-U and trigonal Se.", "Our list of phases has no other structure of this formula, so none was compared.", "Uranium has no stable isotope, so this crystal is radioactive.", "With spin–orbit coupling a gap in r²SCAN+rVV10 is usually too narrow, so it needn't be nearer the real one than the gap without."], "caution": "Some of these results are doubtful; see the notes after them.", "values": {"formation_energy_eV_per_atom": -1.672, "energy_above_hull_meV_per_atom": 68, "cohesive_energy_eV_per_atom": 4.25, "band_gap_eV": 1.0, "gap_is_direct": true, "least_direct_gap_eV": 1.0, "density_g_per_cm3": 4.45, "volume_Å3_per_atom": 32.64, "magnetic_order": "none", "formation_energy_with_spin_orbit_eV_per_atom": -1.692, "band_gap_with_spin_orbit_eV": 0.85, "least_direct_gap_with_spin_orbit_eV": 0.87, "dimensions_of_bonding": 3, "is_polar": false, "nearest_neighbours_Å": {"U–Se": 2.7, "Ca–Se": 2.94, "Rb–Se": 3.41}, "neighbours": {"Rb": "6 Se (2 at 3.41, 2 at 3.42 and 2 at 3.47 Å)", "Ca": "6 Se (2 at 2.94 and 4 at 2.95 Å) [CaSe₆ octahedron, angles 80 to 95°]", "U": "6 Se at 2.70 Å [USe₆ octahedron]", "Se1": "1 U at 2.70 Å, 2 Ca at 2.94 Å and 2 Rb at 3.41 Å", "Se2": "1 U at 2.70 Å, 2 Ca at 2.95 Å and 2 Rb at 3.42 and 3.47 Å"}, "lowest_mixture_of_other_formulas": [{"formula": "Rb3Ca2USe6", "space_group": "C2/m", "share_of_atoms": 0.571, "formation_energy_eV_per_atom": -1.795, "structure_is_from": "Alexandria"}, {"formula": "RbU2Se6", "space_group": "Immm", "share_of_atoms": 0.195, "formation_energy_eV_per_atom": -1.368, "structure_is_by_analogy": true}, {"formula": "CaSe", "space_group": "Fm-3m", "share_of_atoms": 0.173, "formation_energy_eV_per_atom": -2.337, "structure_is_from": "the Materials Project"}, {"formula": "Rb2Se5", "space_group": "P2_12_12_1", "share_of_atoms": 0.061, "formation_energy_eV_per_atom": -0.71, "structure_is_from": "the Materials Project"}], "energy_above_that_mixture_meV_per_atom": 68}, "structure": {"cell": {"a": 7.244, "b": 12.42, "c": 8.374, "beta": 107.64}, "sites": [["Rb", "4g", 0, 0.1748, 0], ["Ca", "4h", 0, 0.3336, 0.5], ["U", "2c", 0, 0, 0.5], ["Se", "4i", 0.2383, 0, 0.3067], ["Se", "8j", 0.2226, 0.1533, 0.6948]], "relaxed_in": "r²SCAN+rVV10", "before_relaxation": {"source": "a calculated one from the Alexandria database", "space_group": "C2/m", "cell": {"a": 7.354, "b": 12.549, "c": 8.517, "beta": 107.48}, "sites": [["Rb", "4g", 0, 0.1734, 0], ["Ca", "4h", 0, 0.3338, 0.5], ["U", "2c", 0, 0, 0.5], ["Se", "4i", 0.238, 0, 0.3097], ["Se", "8j", 0.2203, 0.1531, 0.6918]]}}, "notes_on_the_results": {"notes": ["Through its 6 Se, Ca shares edges with 3 Ca and 3 U. Through its 6 Se, U shares edges with 6 Ca. That count leaves out Rb.", "No moments survive from a start with parallel spins.", "The band gap is direct, at the zone-boundary point k = (0, 1, 0). The conduction bands are as low at the zone-boundary point k = (0.5, 0.5, −0.5), to within 0.01 eV. Here k is in the reciprocal axes of the conventional cell.", "At its size, the gap in r²SCAN+rVV10 is typically 20 to 40% too narrow, by our tests, and can be under half the real one."]}, "run_times": {"relaxation_and_ground_state": ["The learned potential PET-OMat, first guess at the structure, which DFT may not use (11 atoms): 7 s on 4 vCPUs (Intel Xeon).", "r²SCAN+rVV10 single point, 2 runs (11 atoms): 11 s (3×3×3 k-mesh) and 54 s (24 k-points, spin-polarised) on 4 vCPUs.", "r²SCAN+rVV10 single point (11 atoms, 108 k-points): 7 s on 16 vCPUs (AMD EPYC).", "r²SCAN+rVV10 relaxation, 2 runs (11 atoms): 23 s (63 k-points, 2 steps) and 44 s (24 k-points, 6 steps) on 16 vCPUs (AMD EPYC).", "r²SCAN+rVV10 single point with band energies, 2 runs (11 atoms, 24 k-points): 10 s (bands at 45 k-points) and 12 s (bands at 78 k-points) on 16 vCPUs.", "r²SCAN+rVV10+SOC single point with band energies, 2 runs (11 atoms, 3×3×3 k-mesh): 10 s (with a search for the band edges over many further k-points) and 14 s (bands at 10 k-points) on 16 vCPUs (AMD EPYC).", "Together these used 37 vCPU-minutes."]}}